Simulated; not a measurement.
{"formula": "Y4TeS3", "space_group": "P6_3/mmc", "property": "optical response and colour of a metal", "method": {"name": "r²SCAN", "program": "dft", "known_error": "In our tests on 21 metals, its reflectance near 633 nm missed the measured one by 4 percentage points in the median, but by 19 to 28 in copper, TiN and AuAl₂, and in an earlier test by 38 in VN."}, "notes": ["The spectrum is that of independent particles, without local fields or spin–orbit coupling. The free electrons' damping isn't calculated, but taken as 0.1 eV. The transitions between bands are smeared by 0.1 eV, and their lifetimes, which would smooth peaks and dips, are left out.", "A reflectance is a flat surface's at normal incidence, and the colour is that of its mirror reflection in daylight. They and ε are means over polarisations. The film is free-standing and has that mean ε, and the sunlight is AM1.5G. The sphere is far smaller than the wavelength, and a value for a range is a mean over photon energy.", "The lowest plasmon is taken as the first energy at which ε₁ rises through zero with an ε₂ under 2, or under 5 if that zero is sharp. The strongest peak of energy loss can lie far higher. Over 8 eV ε₁ often grazes zero, so the plasmon can be many eV wide, and another zero could have counted. Its energy hasn't been tested against measurement."], "structure": {"cell": {"a": 3.978, "c": 26.832}, "sites": [["Y", "4e", 0, 0, 0.1724], ["Y", "4f", "1/3", "2/3", 0.0617], ["Te", "2c", "1/3", "2/3", 0.25], ["S", "2a", 0, 0, 0], ["S", "4f", "1/3", "2/3", 0.6169]], "relaxed_in": "r²SCAN", "starting_structure": "a calculated one from the Alexandria database"}, "values": {"unscreened_plasma_energy_of_free_electrons_eV": 2.58, "least_unscreened_plasma_energy_over_polarisations_eV": 1.64, "polarisation_of_plasmon_and_onset": "across c", "lowest_plasmon_eV": 17.5, "interband_onset_eV": null, "reflectance_percent": {"450 nm": 28, "550 nm": 62, "633 nm": 75, "650 nm": 76}, "permittivity_at_633_nm": {"ε1": -10, "ε2": 6.4}, "interband_ε2": {"0.5 eV": 107, "0.75 eV": 48, "1 eV": 25, "1.25 eV": 19, "1.5 eV": 22, "2 eV": 5.7, "3 eV": 2.6, "5 eV": 5.1}, "plasmonic_quality_−ε1/ε2_at_633_nm": 1.6, "colour_CIELAB": {"L*": 83, "a*": -1, "b*": 36, "C*": 36}, "sunlight_absorbed_by_an_opaque_piece_percent": 37, "daylight_through_a_10_nm_film_percent": 61, "width_of_hyperbolic_range_eV": 0.0, "absorption_of_a_small_sphere_in_water_um2_per_um3": {"400 to 700 nm": 45, "700 to 1350 nm": 5.2}, "mean_interband_ε2_from_800_to_2500_nm": 37}, "ground_state": {"method": "r²SCAN", "program": "dft", "energy_above_hull_meV_per_atom": 9, "magnetic_order": "none"}, "notes_on_the_results": {"notes": ["The free electrons' plasma energy is 2.58 eV (2.9 across c and 1.6 along c). The plasmon is given for light polarised across c, where the crystal conducts best. That polarisation's ε₁ first rises through zero at 0.30 eV, but with an ε₂ of 157 that is too damped to count as a plasmon. The lowest zero that is sharp, or has little loss, is the plasmon at 17.50 eV.", "For light polarised across c, the ε₂ of the transitions between bands is already over 1 at 0.3 eV, the lowest energy that is looked at, so no onset is given. A clear window, in which it stays under 1 just above the plasmon, is looked for only where the plasmon lies under 5 eV.", "Between 0.5 and 5 eV, a small sphere of it in water absorbs with its most prominent peak at 2.46 eV, where its cross-section for each volume is 74 μm² per μm³ and ε is −4.0 + 3.1i for the polarisation that absorbs most. The sphere's plasmon needs ε₁ near −3.5 and a small ε₂.", "From 0.80 eV to 1.46 eV, ε₁ is negative for one polarisation and positive for another, and that is the widest of several such stretches. But to count as hyperbolic it has to be larger in size than ε₂ in both, and no such range is 0.05 eV wide. Within that stretch it comes nearest at 1.16 eV, where ε is −27 + 16i across c and 19 + 23i along c."]}, "run_times": {"this_property": ["r²SCAN single point with independent-particle optics (16 atoms, 242 k-points, 223 bands, k·p interpolation between the k-points): 3.6 min on 4 vCPUs (AMD EPYC)."]}}